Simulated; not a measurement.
{"formula": "GaSb", "space_group": "F-43m", "property": "core-level shift in X-ray photoemission", "of": {"line": "Ga 2p", "reference": "gallium, in space group 64"}, "method": {"name": "r²SCAN without spin–orbit coupling, with a core electron taken out of one atom in a supercell of 32 atoms, and the valence electrons relaxed (ΔSCF). Our own script subtracts the reference crystal's result", "program": "VASP 6.6.1, with our DFT code and pydefect 0.10.1 for a charged supercell's images", "known_error": "In our tests on 31 lines of mostly covalent crystals with a gap and no oxygen or halogen, it missed the measured shifts by 0.3 eV on average, usually too high, and by about 0.9 in diamond, AlN and ZnS, while in ionic oxides most shifts were about 1 eV too high."}, "notes": ["The hole leaves the supercell charged. The screening part includes a correction of +0.14 eV for its periodic images, with the electrons' permittivity of 15.2 that our DFT code gives in r²SCAN.", "Counted from the valence band's top, as the known error's measurements of such crystals are too, a shift tells as much of that top as of the atom's charge. Counted from the Fermi level, as most spectra are, the line would lie higher by up to that top's real distance from the conduction band. The top is r²SCAN's, whose error differs between kinds of state, so a small shift between two crystals with unlike tops may be the functional's.", "If the valence band's top is mainly of the p states of Sb, spin–orbit coupling would raise it, and the shift with it, by tenths of an eV.", "A positive shift is a higher binding energy than the reference's. The initial-state part is from the level's depth in the ground state, and the screening part is positive where the hole is screened less well than in the reference. Satellites, vibrations and surfaces are left out.", "The level's depth is from the crystal's own cell, and the screening part from two runs of the supercell with the same settings, with the hole and without. There the hole's atom is a species of its own, and the others may have softer PAW files.", "The reference was calculated at its measured structure.", "The remaining notes are on the crystal's structure and ground state.", "Without spin–orbit coupling, a narrow gap in r²SCAN+rVV10 of a compound of Sb, Te, Hg or Tl can be too wide as well as too narrow.", "With spin–orbit coupling a gap in r²SCAN+rVV10 is usually too narrow, so it needn't be nearer the real one than the gap without."], "structure": {"cell": {"a": 6.104}, "sites": [["Ga", "4a", 0, 0, 0], ["Sb", "4c", 0.25, 0.25, 0.25]], "relaxed_in": "r²SCAN+rVV10", "starting_structure": "a calculated one from the Materials Project"}, "values": {"binding_energy_from_the_valence_band_top_eV": 1116.82, "binding_energy_shift_eV": 0.42, "initial_state_part_eV": 0.04, "screening_part_eV": 0.38, "counted_from": "the valence band's top", "reference_counted_from": "the Fermi level"}, "ground_state": {"method": "r²SCAN+rVV10", "program": "our DFT code", "energy_above_hull_meV_per_atom": 0, "magnetic_order": "none"}, "run_times": {"this_property": ["Our DFT code, r²SCAN DFPT permittivity and Born charges with their ground state (2 atoms, 8×8×8 k-mesh, 8×8×8 k-mesh for the density and further k-points of its own for the field's response): 12 s on 4 vCPUs (AMD EPYC).", "pydefect, image-charge correction: 2 s on 4 vCPUs (AMD EPYC).", "Its runs, timed or not, include those on its reference."]}}